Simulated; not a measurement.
{"formula": "La6Bi3Sb2Se", "space_group": "C2/m", "property": "Bader charges", "method": {"name": "r²SCAN+rVV10, with Bader's analysis of the density", "program": "our DFT code", "known_error": "In our tests on over 100 crystals, our DFT code's and VASP's mean charges of an element differed by 0.01 e in the median, and by about 0.3 e at most, in perchlorates, where our DFT code's match a calculation with all the electrons."}, "notes": ["A Bader charge is not an oxidation state: in a salt it's usually smaller, and in an alloy it also counts how the atoms share the space.", "Our own script averages the atoms' charges, and gives any maximum of the density on a bond between two like atoms of a non-metal or metalloid to those atoms.", "Electrons between the atoms, as in an electride, count as an atom's unless the density has a maximum there.", "The values leave out spin–orbit coupling."], "structure": {"cell": {"a": 20.048, "b": 4.602, "c": 9.21, "beta": 103.29}, "sites": [["La", "4i", 0.1633, 0, 0.5845], ["La", "4i", 0.1677, 0, 0.0812], ["La", "4i", 0.4998, 0, 0.2566], ["Bi", "2a", 0, 0, 0], ["Bi", "4i", 0.3329, 0, 0.6652], ["Sb", "4i", 0.3348, 0, 0.1688], ["Se", "2c", 0, 0, 0.5]], "relaxed_in": "r²SCAN+rVV10", "starting_structure": "a calculated one from the Alexandria database"}, "values": {"mean_charges_e": {"La": 1.57, "Bi": -1.57, "Sb": -1.65, "Se": -1.43}, "mean_basin_volumes_Å3": {"La": 24.7, "Bi": 46.1, "Sb": 44.7, "Se": 37.3}}, "ground_state": {"method": "r²SCAN+rVV10", "program": "our DFT code", "energy_above_hull_meV_per_atom": 7, "magnetic_order": "none"}, "run_times": {"this_property": ["Our DFT code, r²SCAN+rVV10 single point with Bader charges (12 atoms, 240 k-points): 32 s on 16 vCPUs (AMD EPYC)."]}}